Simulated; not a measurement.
{"formula": "MnC2O4·3H2O", "space_group": "Pcca", "property": "electric field gradients and quadrupole couplings", "method": {"name": "r²SCAN+U+rVV10 (U = 1.7 eV on Mn)", "program": "dft", "known_error": "In our tests on 74 crystals, none a known magnet or with a U, 83 quadrupole couplings lay typically 10% from the measured ones, but small ones can be far off, and in four salts with nearly degenerate d orbitals Fe's Mössbauer splittings were mostly 1.6 to 3 times too large."}, "notes": ["The gradients are for atoms at rest. Vzz is the tensor's principal value of largest size. A coupling is the size of eQVzz/h, for the isotope's tabulated quadrupole moment Q (Stone, IAEA, INDC(NDS)-0833, 2021). A site's number counts its element's sites in the structure's order.", "The gradients are those of the magnetic state, whose order, uneven filling of the orbitals or slight distortion can give a site a gradient or an asymmetry that the structure's symmetry forbids. Where it makes a site's atoms differ, the largest is given. An NQR line leaves out the hyperfine field of that order, which would split it.", "Our tests had no ²H. Where water or a CH₃, NH₃ or NH₄ group turns, a measured coupling is an average, and can be far smaller.", "The remaining notes are on the crystal's structure and ground state.", "In our tests on oxides of divalent Mn or Ni, the gap in r²SCAN with a U was mostly too narrow, by up to 1.8 eV.", "r²SCAN+U+rVV10 can choose the wrong magnetic order, or give one to a crystal that really has none."], "caution": "Some of these results are doubtful; see the notes after them.", "values": {"sites": {"Mn": {"Vzz_1e21_V_per_m2": -0.4, "asymmetry": 0.58, "Vzz_axis": "along c", "isotope": "55Mn", "quadrupole_coupling_size_MHz": 3.23, "highest_NQR_line_MHz": 0.915}, "H1": {"Vzz_1e21_V_per_m2": 3.26, "asymmetry": 0.1, "isotope": "2H", "quadrupole_coupling_size_MHz": 0.225, "highest_NQR_line_MHz": 0.174}, "H2": {"Vzz_1e21_V_per_m2": 2.89, "asymmetry": 0.14, "isotope": "2H", "quadrupole_coupling_size_MHz": 0.2, "highest_NQR_line_MHz": 0.157}, "H3": {"Vzz_1e21_V_per_m2": 3.66, "asymmetry": 0.11, "isotope": "2H", "quadrupole_coupling_size_MHz": 0.253, "highest_NQR_line_MHz": 0.197}, "C": {"Vzz_1e21_V_per_m2": 3.87, "asymmetry": 0.3}, "O1": {"Vzz_1e21_V_per_m2": -11.4, "asymmetry": 0.85, "isotope": "17O", "quadrupole_coupling_size_MHz": 7.04, "highest_NQR_line_MHz": 1.91}, "O2": {"Vzz_1e21_V_per_m2": -11.0, "asymmetry": 0.68, "isotope": "17O", "quadrupole_coupling_size_MHz": 6.81, "highest_NQR_line_MHz": 1.9}, "O3": {"Vzz_1e21_V_per_m2": -11.9, "asymmetry": 0.56, "isotope": "17O", "quadrupole_coupling_size_MHz": 7.37, "highest_NQR_line_MHz": 2.09}, "O4": {"Vzz_1e21_V_per_m2": -13.1, "asymmetry": 0.75, "isotope": "17O", "quadrupole_coupling_size_MHz": 8.1, "highest_NQR_line_MHz": 2.23}}}, "structure": {"cell": {"a": 9.604, "b": 6.476, "c": 10.286}, "sites": [["Mn", "4d", 0.25, 0, 0.1509], ["H", "8f", 0.0282, 0.416, 0.1806], ["H", "8f", 0.1206, 0.318, 0.7893], ["H", "8f", 0.2439, 0.2279, 0.8779], ["C", "8f", 0.0181, 0.1082, 0.4732], ["O", "4c", 0, 0.512, 0.25], ["O", "8f", 0.0688, 0.1876, 0.1031], ["O", "8f", 0.1305, 0.1881, 0.5095], ["O", "8f", 0.1805, 0.1962, 0.8066]], "relaxed_in": "r²SCAN+U+rVV10 (U = 1.7 eV on Mn)", "starting_structure": "a measured one from the Crystallography Open Database"}, "ground_state": {"method": "r²SCAN+U+rVV10", "program": "dft", "energy_above_hull_meV_per_atom": 43, "magnetic_order": "antiferromagnetic"}, "notes_on_the_results": {"notes": ["By Löwdin's projections, Mn's d orbitals hold 5.20 electrons, and dxy + dx²−y² − (dxz + dyz)/2 − dz² is 0.00, with z along the axis of Vzz. These counts move charge from anions to cations, so they compare only between sites with like neighbours, and to about 0.03 electron. A positive imbalance makes Vzz more positive, but uneven p orbitals, which aren't counted, often outweigh it.", "Where the asymmetry is near 1, Vzz's sign and axis say little.", "The remaining notes are on the crystal's structure and ground state.", "Its volume ends 6% smaller than in the measured structure from which it began. The calculation leaves out thermal and zero-point expansion."]}, "run_times": {"this_property": ["r²SCAN+U+rVV10 single point with electric field gradients (64 atoms, 60 k-points, spin-polarised): 1.8 min on 16 vCPUs (AMD EPYC).", "r²SCAN+U+rVV10 single point (64 atoms, 60 k-points, spin-polarised): 2.0 min on 16 vCPUs (AMD EPYC).", "Together these used 60 vCPU-minutes."]}}